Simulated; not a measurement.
{"formula": "BaSbSe2F", "space_group": "P-1", "property": "one free layer's structure and bands, and the energy to peel it off the crystal", "method": {"name": "r²SCAN+rVV10, with HSE06 for the gap that is marked so", "program": "dft", "known_error": "In our tests its exfoliation energies lay within the wide scatter of measurements for three crystals and 35% under the one measurement for a fourth, the gaps of 11 monolayers were on average a fifth narrower than tunnelling spectra give on a substrate (which itself narrows them), and the ionisation energies of three dichalcogenides were within 0.15 eV of the usual values on a substrate, so that with the narrow gaps their affinities came out 0.4 to 0.6 eV too large, while wide-gap BN's ionisation energy was 1.5 eV too small. Those tests were all without HSE06."}, "notes": ["X lies along the layer's a, and Y along its b.", "Here k is in the reciprocal vectors of the layer's cell.", "The layer's other figures leave out spin–orbit coupling.", "The layer was relaxed with about 14 Å of vacuum between its images, keeping its symmetry, and wasn't tested for distortions or unstable vibrations. Its cell is converged to about 0.3% by its stress, with any steps made between relaxations in fixed cells.", "The space group and the ground state are the bulk crystal's, as are the sizes of the errors in the later notes, though their warnings about the method hold for the layer too.", "The remaining notes are on the crystal's structure and ground state.", "The gap in r²SCAN+rVV10 is typically 20 to 30% too narrow, by our tests."], "caution": "Some of these results are doubtful; see the notes after them.", "structure": {"free_layer": {"layer_group_in_its_standard_setting": "p2_1/b11", "cell": {"a": 6.22, "b": 6.323, "gamma": 90.0}, "columns": ["element", "x", "y", "height_Å"], "atoms": [["Ba", 0.2475, 0.5034, -1.476], ["Ba", 0.7475, 0.9966, -1.476], ["Ba", 0.2525, 0.0034, 1.476], ["Ba", 0.7525, 0.4966, 1.476], ["Sb", 0.2926, 0.9589, -5.148], ["Sb", 0.7926, 0.5411, -5.148], ["Sb", 0.2074, 0.4589, 5.148], ["Sb", 0.7074, 0.0411, 5.148], ["Se", 0.2187, 0.5526, -5.293], ["Se", 0.7187, 0.9474, -5.293], ["Se", 0.2474, 0.0051, -2.676], ["Se", 0.7474, 0.4949, -2.676], ["Se", 0.2526, 0.5051, 2.676], ["Se", 0.7526, 0.9949, 2.676], ["Se", 0.2813, 0.0527, 5.293], ["Se", 0.7813, 0.4474, 5.293], ["F", 0.0002, 0.2478, -0.022], ["F", 0.5002, 0.2522, -0.022], ["F", 0.4998, 0.7478, 0.022], ["F", 0.9998, 0.7522, 0.022]], "relaxed_in": "r²SCAN+rVV10"}, "bulk_crystal": {"cell": {"a": 6.23, "b": 6.332, "c": 13.815, "alpha": 85.1, "beta": 85.35, "gamma": 89.83}, "sites": [["Ba", "2i", 0.228, 0.476, 0.1078], ["Ba", "2i", 0.272, 0.0154, 0.8935], ["Sb", "2i", 0.2351, 0.9694, 0.3745], ["Sb", "2i", 0.2696, 0.621, 0.6253], ["Se", "2i", 0.1554, 0.3748, 0.3823], ["Se", "2i", 0.2114, 0.957, 0.1945], ["Se", "2i", 0.2876, 0.5282, 0.8044], ["Se", "2i", 0.3372, 0.03, 0.6284], ["F", "2i", -0.0001, 0.7511, 0.0016], ["F", "2i", 0.5003, 0.746, 0.0018]], "relaxed_in": "r²SCAN+rVV10", "starting_structure": "a measured one from the Crystallography Open Database"}}, "values": {"exfoliation_energy_meV_per_Å2": 20.8, "exfoliation_energy_meV_per_atom": 41, "layer_band_gap_eV": 1.73, "layer_gap_is_direct": false, "layer_least_direct_gap_eV": 1.92, "layer_valence_top_at": "a point near k = (0.16, 0.19)", "layer_conduction_bottom_at": "Y", "layer_band_gap_hse06_eV": 2.19, "layer_band_gap_with_spin_orbit_eV": 1.62, "layer_ionisation_energy_eV": 5.76, "layer_electron_affinity_eV": 4.03, "layer_magnetic_order": "none", "layer_thickness_between_outermost_nuclei_Å": 10.59, "layer_strain_when_freed_percent": {"least": -0.3, "greatest": 0.0}, "layer_spacing_in_the_crystal_Å": 13.72, "shortest_contact_between_layers_Å": 3.67}, "ground_state": {"method": "r²SCAN+rVV10", "program": "dft", "energy_above_hull_meV_per_atom": 0, "magnetic_order": "none"}, "notes_on_the_results": {"notes": ["Where the edges lie is less sure than the gap, since other valleys may come close.", "In HSE06, by the DFT code, at the same positions and without spin–orbit coupling, the layer's gap is 2.19 eV, indirect by 0.13 eV. The crystal's gap in HSE06 is 1.88 eV.", "In the DFT code's r²SCAN+rVV10, the layer's gap is 1.62 eV with spin–orbit coupling and 1.73 eV without.", "The shortest contact between the crystal's layers is Sb–Se, which may be partly a chemical bond, unlike those in the van der Waals crystals of our tests."]}, "run_times": {"this_property": ["r²SCAN+rVV10 single point, 12 runs (20 atoms): from 8 s to 18 s (both of those: 32 k-points) on 16 vCPUs (AMD EPYC), summing to 2.1 min.", "r²SCAN+rVV10 single point, 2 runs (20 atoms, cell with vacuum): 24 s (12 k-points) and 28 s (16 k-points) on 4 vCPUs (AMD EPYC).", "r²SCAN+rVV10 relaxation in a fixed cell, 5 runs (20 atoms, 16 k-points, cell with vacuum): from 16 s (5 steps) to 21 s (6 steps) on 16 vCPUs, summing to 90 s.", "r²SCAN+rVV10 single point with band energies, 10 runs (20 atoms, cell with vacuum): from 14 s (12 k-points, bands at 18 k-points) to 48 s (12 k-points, bands at 34 k-points) on 16 vCPUs, summing to 4.6 min.", "HSE06 single point with band energies, 2 runs (20 atoms): 35 s (9 k-points, bands at 4 k-points, cell with vacuum) and 45 s (24 k-points, bands at 6 k-points) on 32 vCPUs (AMD EPYC).", "r²SCAN+rVV10+SOC single point with band energies, 2 runs (20 atoms, 12 k-points, cell with vacuum): 49 s (with a search for the band edges over many further k-points) and 2.3 min (bands at 16 k-points) on 16 vCPUs.", "Together these used 3.8 vCPU-hours."]}}